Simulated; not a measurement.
{"formula": "Sn(PO4)(OH)", "space_group": "P-1", "property": "band gap", "method": {"name": "HSE06, without phonons or spin–orbit coupling, but for the values that name the coupling", "program": "dft", "known_error": "In our tests on crystals other than halides to which it gave 4 to 6 eV, HSE06 missed 14 measured band gaps by 0.4 eV on average, nearly always too narrow, and 28 edges of absorption by as much, either way."}, "notes": ["The change that spin–orbit coupling makes to the gap is from HSE06 made self-consistent with it."], "values": {"band_gap_eV": 5.27, "gap_type": "direct", "valence_top_at": "Γ", "conduction_bottom_at": "Γ", "least_direct_gap_eV": 5.27, "band_gap_with_spin_orbit_eV": 5.28, "least_direct_gap_with_spin_orbit_eV": 5.28}, "structure": {"cell": {"a": 5.286, "b": 5.315, "c": 7.49, "alpha": 106.47, "beta": 108.16, "gamma": 98.58}, "sites": [["Sn", "1a", 0, 0, 0], ["Sn", "1h", 0.5, 0.5, 0.5], ["H", "2i", 0.14, 0.5189, 0.1903], ["P", "2i", 0.406, 0.0716, 0.7387], ["O", "2i", 0.1552, 0.3651, 0.237], ["O", "2i", 0.2686, 0.153, 0.8904], ["O", "2i", 0.2741, 0.8266, 0.1503], ["O", "2i", 0.3199, 0.7625, 0.6368], ["O", "2i", 0.3243, 0.2102, 0.5842]], "relaxed_in": "r²SCAN", "starting_structure": "a calculated one from the Materials Project"}, "ground_state": {"method": "r²SCAN", "program": "dft", "energy_above_hull_meV_per_atom": 9, "band_gap_eV": 4.11, "band_gap_with_spin_orbit_eV": 4.11, "magnetic_order": "none"}, "notes_on_the_results": {"notes": ["The remaining notes are on the crystal's structure and ground state.", "The crystal lies 9 meV per atom above another structure of this formula, one built by analogy with a form of HSiPO₅, in space group P2_1/c."]}, "run_times": {"this_property": ["HSE06 single point with band energies (16 atoms, 45 k-points, bands at 8 k-points): 11 s on 16 vCPUs (AMD EPYC).", "HSE06 single point (16 atoms, 36 k-points): 22 s on 16 vCPUs (Intel Xeon).", "HSE06+SOC single point (16 atoms, 36 k-points): 49 s on 16 vCPUs (AMD EPYC).", "Together these used 22 vCPU-minutes."]}}